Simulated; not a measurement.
{"formula": "CuCl", "space_group": "F-43m", "property": "relaxed structure and ground state", "method": {"name": "B3LYP", "program": "dft", "in_general": "The crystal is relaxed with density functional theory in a plane-wave PAW code, using B3LYP, a hybrid functional that was fitted to molecules, with a fifth of exact exchange, with spin. DFT starts from a learned potential's guess (PET-MAD or PET-OMat) where that lies near the starting structure, and from the starting structure too where the guess goes far. A few collinear magnetic orders are tried wherever a moment survives, and the relaxation keeps the starting symmetry unless such an order lowers it. All this is at 0 K, for perfectly ordered crystals, without zero-point energy, spin–orbit coupling, a Hubbard U or long-range dispersion forces. Here r²SCAN relaxes each crystal first and searches its magnetic orders. B3LYP then relaxes it again on a coarser k-mesh, and its energy is corrected to the usual mesh by the change that r²SCAN shows between the two. In HSE06, where we tested it, that leaves an error of about 2 meV per atom in an insulator, and up to 20 in a metal. Where both functionals give a crystal no moments and a gap of over 0.15 eV, and r²SCAN shows that the coarser mesh displaces its structure, that is corrected in the same way."}, "structure": {"cell": {"a": 5.545}, "sites": [["Cu", "4a", 0, 0, 0], ["Cl", "4c", 0.25, 0.25, 0.25]], "relaxed_in": "B3LYP", "starting_structure": "a measured one from the Crystallography Open Database", "before_relaxation": {"space_group": "F-43m", "cell": {"a": 5.42}, "sites": [["Cu", "4a", 0, 0, 0], ["Cl", "4c", 0.25, 0.25, 0.25]]}}, "values": {"volume_Å3_per_atom": 21.32, "density_g_per_cm3": 3.86, "formation_energy_eV_per_atom": -0.712, "band_gap_eV": 2.57, "least_direct_gap_eV": 2.57, "magnetic_order": "none"}, "measured": ["Measured at an unlisted temperature: a = 5.420 Å (Hull and Keen, Physical Review B, 1994; COD 9013925). The relaxed volume is 7.1% larger."], "notes_on_the_results": {"notes": ["Relaxed CuCl: space group F-43m, 2 atoms in the primitive cell, 21.32 Å³ per atom, 3.86 g/cm³", "Neighbours: Cu has 4 Cl at 2.40 Å [CuCl₄ tetrahedron]. Cl has 4 Cu at 2.40 Å. The shortest Cu–Cu distance is 3.92 Å.", "Formation energy: −0.712 eV per atom, from fcc Cu (space group Fm-3m) and Cl₂ molecules.", "Magnetism: no moments. No lower state with moments came from a search in r²SCAN, or from a start with high spins in B3LYP.", "r²SCAN had relaxed the crystal to 19.22 Å³ per atom.", "Band gap (B3LYP): 2.57 eV, direct, at Γ. On this structure r²SCAN's gap is 0.77 eV, and direct."]}, "run_times": {"this_calculation": ["r²SCAN single point, 8 runs: from 1 s (2 atoms, 8×8×8 k-mesh, light settings) to 10 s (4 atoms, 256 k-points, spin-polarised, light settings) on 4 vCPUs, summing to 25 s.", "r²SCAN relaxation (2 atoms, 8×8×8 k-mesh, 4 steps): 6 s on 4 vCPUs (Intel Xeon).", "B3LYP single point, 5 runs (2 atoms): from 4 s (7×7×7 k-mesh) to 20 s (6×6×6 k-mesh, spin-polarised) on 16 vCPUs (Intel Xeon), summing to 58 s.", "PBEsol+U single point (2 atoms, 4×4×4 k-mesh, spin-polarised): 1 s on 4 vCPUs (Intel Xeon).", "B3LYP relaxation (2 atoms, 6×6×6 k-mesh, 5 steps): 18 s on 16 vCPUs (Intel Xeon).", "r²SCAN single point with band energies, 2 runs (2 atoms, 8×8×8 k-mesh): 2 s (bands at 2 k-points) and 5 s (bands at 108 k-points) on 4 vCPUs (Intel Xeon).", "Together these used 23 vCPU-minutes."]}}